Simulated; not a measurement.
{"formula": "Ca3SiN3F", "space_group": "C2/c", "property": "Seebeck coefficient against doping and temperature", "of": {"carriers": "holes"}, "method": {"name": "Boltzmann equation at a constant relaxation time, on HSE06's bands with spin–orbit coupling, as our own script fitted them to its levels and r²SCAN's", "program": "The DFT code and BoltzTraP2 26.3.1", "known_error": "In our only tests with gaps over 1 eV in r²SCAN, on three oxides and TiCoSb, whose gaps reach 2.2 eV, it fell short of all 14 measured coefficients, typically by a third. Our checks add no k-points between the lines that a note describes, so a value can occasionally be off by several times what they show, above all where many bands cross near an edge, as in a supercell."}, "notes": ["Each mass is that of one parabolic band with as many holes and the same conductivity or Seebeck coefficient.", "The values without an axis are for grains of all orientations side by side. In so low a symmetry the axes are the conductivity's principal ones, which are found anew at each doping and temperature.", "While one sign of carrier conducts, the coefficient depends on how the relaxation time changes with energy, and not on its length. The second set of values has scattering in proportion to the density of states, which in doped crystals missed measurements by more, nearly always falling short, and sometimes had the wrong sign.", "Doping only moves the Fermi level in the static crystal's bands, which is crude at 10²¹ per cm³. Phonon drag and polarons are left out, and whether the crystal can be so doped or so heated isn't calculated.", "The remaining notes are on the crystal's structure and ground state.", "The gap in r²SCAN is typically 20 to 30% too narrow, by our tests."], "caution": "Some of these results are doubtful; see the notes after them.", "structure": {"cell": {"a": 5.193, "b": 10.361, "c": 16.271, "beta": 91.38}, "sites": [["Ca", "8f", 0.2343, 0.0131, 0.312], ["Ca", "8f", 0.2355, 0.311, 0.8725], ["Ca", "8f", 0.2433, 0.3954, 0.4757], ["Si", "8f", 0.2357, 0.305, 0.3107], ["N", "4e", 0, 0.23, 0.25], ["N", "4e", 0, 0.7963, 0.25], ["N", "8f", 0.1957, 0.4681, 0.3362], ["N", "8f", 0.2374, 0.293, 0.6023], ["F", "8f", 0.2342, 0.1055, 0.9735]], "relaxed_in": "r²SCAN", "starting_structure": "a guess, made by putting other elements into another crystal's structure, and relaxing or resizing it with learned potentials"}, "values": {"net_doping_per_cm3": [1e+18, 1e+19, 1e+20, 1e+21], "seebeck_coefficient_microvolt_per_K": {"300 K": [696, 498, 303, 129], "600 K": [778, 580, 382, 188], "900 K": [817, 618, 420, 224]}, "seebeck_coefficient_with_scattering_by_density_of_states_microvolt_per_K": {"300 K": [612, 414, 220, 59], "600 K": [741, 543, 347, 173], "900 K": [820, 622, 425, 241]}, "seebeck_coefficient_by_axis_microvolt_per_K": {"best conducting": {"300 K": [710, 512, 318, 141], "600 K": [790, 591, 393, 199], "900 K": [826, 628, 430, 233]}, "second": {"300 K": [691, 493, null, null], "600 K": [null, null, null, null], "900 K": [null, null, null, null]}, "third": {"300 K": [655, 457, 261, 79], "600 K": [733, 535, 337, 142], "900 K": [776, 578, 380, 183]}}, "conductivity_over_relaxation_time_1e18_per_ohm_m_s": {"300 K": [0.0072, 0.072, 0.69, 5.2], "600 K": [0.0041, 0.041, 0.4, 3.5], "900 K": [0.0031, 0.031, 0.3, 2.8]}, "conductivity_over_relaxation_time_by_axis_1e18_per_ohm_m_s": {"best conducting": {"300 K": [0.013, 0.13, 1.3, 10], "600 K": [0.0081, 0.081, 0.8, 7.2], "900 K": [0.0064, 0.064, 0.64, 6.0]}, "second": {"300 K": [0.0045, 0.045, null, null], "600 K": [null, null, null, null], "900 K": [null, null, null, null]}, "third": {"300 K": [0.0041, 0.041, 0.38, 2.2], "600 K": [0.0016, 0.016, 0.16, 1.2], "900 K": [0.001, 0.01, 0.099, 0.84]}}, "fermi_level_below_the_valence_band_top_eV": {"300 K": [-0.15, -0.09, -0.03, 0.05], "600 K": [-0.37, -0.25, -0.13, 0.0], "900 K": [-0.6, -0.42, -0.24, -0.05]}, "conductivity_mass_in_electron_masses": {"300 K": [3.9, 3.9, 4.1, 5.4], "600 K": [6.9, 6.9, 7.0, 8.0], "900 K": [9.2, 9.2, 9.3, 10]}, "seebeck_mass_in_electron_masses": {"300 K": [4.8, 4.8, 4.8, 5.0], "600 K": [4.5, 4.5, 4.5, 4.3], "900 K": [4.1, 4.1, 4.1, 3.9]}, "highest_power_factor_over_relaxation_time_1e10_W_per_m_K2_s": {"300 K": 9.5, "600 K": 12, "900 K": 14}, "doping_at_that_power_factor_per_cm3": {"300 K": 5e+20, "600 K": 1e+21, "900 K": 1e+21}, "seebeck_coefficient_at_that_power_factor_microvolt_per_K": {"300 K": 172, "600 K": 188, "900 K": 224}, "gap_of_these_bands_eV": 3.64}, "ground_state": {"method": "r²SCAN", "program": "dft", "energy_above_hull_meV_per_atom": 0, "magnetic_order": "none"}, "notes_on_the_results": {"notes": ["The bands are r²SCAN's, corrected by a fit to HSE06's own levels at 36 k-points. Near the edges the fit misses a point that is left out of it by about 3 meV, on average.", "The bands have a gap of 3.64 eV, against a gap of 2.97 eV in r²SCAN with spin–orbit coupling.", "The sums count the calculated bands' states within 1.2 eV of the band edges, with BoltzTraP2's limit on the Fermi function's argument (fd._FD_XMAX) set to 60. For the second set, our script finds the mean squared velocity at each energy in bins of 0.005 meV, on up to eight randomly shifted k-meshes.", "BoltzTraP2 interpolated the bands from 735 k-points that symmetry leaves distinct, and misses further points near the edges by about 2 meV. The crystal's lattice planes lie up to 16.3 Å apart, so each k-point near a band edge was put on a line of 16 across the zone, at right angles to those planes. As a check, the sums were repeated with lines of half as many, and with a Fourier series that is smoother from one line to the next, each time with other random shifts. That changes the given tables of Seebeck coefficients and conductivities by 5% or less, with a coefficient's size taken as at least 86 μV/K and at most 500. Any that it changes by over 5%, or doesn't give, is null, as is an axis's coefficient wherever its conductivity is. So is any mass or power factor that rests on one, or itself changes by over 10%, or whose best doping isn't settled.", "The highest power factor is sought among the dopings of 10¹⁷ to 10²¹ per cm³ that give the coefficient the carriers' own sign, and leave the Fermi level within 0.5 eV of the gap. At 600 and 900 K it is still rising at one of those limits."]}, "run_times": {"this_property": ["r²SCAN+SOC single point with band energies, 7 runs (32 atoms, 24 k-points): from 12 s (bands at 6 k-points) to 1.9 min (bands at 47 k-points) on 16 vCPUs, summing to 5.5 min.", "Gaussian-process model of a hybrid's correction to the bands, 3 runs: 2 to 3 s each on 4 vCPUs (AMD EPYC), summing to 7 s.", "HSE06+SOC single point with band energies, 5 runs (32 atoms, 12 k-points, bands at 6 k-points, light settings): 2.7 to 4.5 min each on 32 vCPUs (Intel Xeon), summing to 17 min.", "r²SCAN+SOC single point with band energies, 9 runs (32 atoms, 24 k-points): from 77 s to 5.8 min (both of those: bands at 64 k-points) on 16 vCPUs (Intel Xeon), summing to 31 min.", "BoltzTraP2, band interpolation and Boltzmann transport, 3 runs (32 atoms, 21 bands): from 23 s (371 irreducible k-points) to 55 s (735 irreducible k-points) on 4 vCPUs (AMD EPYC), summing to 2.0 min.", "Together these used 19 vCPU-hours."]}}